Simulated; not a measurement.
{"formula": "ZrTi5Sn3", "space_group": "P6_3/mcm", "property": "Bader charges", "method": {"name": "r²SCAN, with Bader's analysis of the density", "program": "our DFT code", "known_error": "In our tests on over 100 crystals, our DFT code's and VASP's mean charges of an element differed by 0.01 e in the median, and by about 0.3 e at most, in perchlorates, where our DFT code's match a calculation with all the electrons."}, "notes": ["Sites are numbered by element in the order of the structure's list, and are given only where an element's atoms differ by 0.05 e or more.", "A Bader charge is not an oxidation state: in a salt it's usually smaller, and in an alloy it also counts how the atoms share the space.", "Our own script averages the atoms' charges, and gives any maximum of the density on a bond between two like atoms of a non-metal or metalloid to those atoms.", "Electrons between the atoms, as in an electride, count as an atom's unless the density has a maximum there.", "The values leave out spin–orbit coupling.", "The remaining notes are on the crystal's structure and ground state.", "r²SCAN can give a metal moments that are too large, or that the real one lacks, and can choose the wrong order."], "caution": "The crystal's structure or ground state is in some doubt; see the notes after the results.", "values": {"mean_charges_e": {"Zr": 0.72, "Ti": 0.8, "Sn": -1.58}, "charges_of_unlike_sites_e": {"Ti1": 0.77, "Ti2": 0.82}, "mean_basin_volumes_Å3": {"Zr": 17.3, "Ti": 13.8, "Sn": 28.0}}, "structure": {"cell": {"a": 8.298, "c": 5.711}, "sites": [["Zr", "2b", 0, 0, 0], ["Ti", "4d", "1/3", "2/3", 0], ["Ti", "6g", 0.3349, 0, 0.25], ["Sn", "6g", 0.663, 0, 0.25]], "relaxed_in": "r²SCAN", "starting_structure": "a calculated one from the Alexandria database"}, "ground_state": {"method": "r²SCAN", "program": "our DFT code", "energy_above_hull_meV_per_atom": 34, "magnetic_order": "antiferromagnetic"}, "notes_on_the_results": {"notes": ["The remaining notes are on the crystal's structure and ground state.", "In its magnetic order, a distortion shifts atoms by up to 0.02 Å, which is averaged out in the structure that is given."]}, "run_times": {"this_property": ["Our DFT code, r²SCAN single point with Bader charges (36 atoms, 180 k-points, spin-polarised): 6.6 min on 16 vCPUs (Intel Xeon)."]}}